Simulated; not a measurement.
{"formula": "Y6Bi2AsTe3", "space_group": "C2/m", "property": "plasma frequency and Fermi velocity", "method": {"name": "r²SCAN+rVV10", "program": "The DFT code and BoltzTraP2 26.3.1", "known_error": "In our tests on 28 metals, its plasma frequencies missed the measured ones by 13% in the median and were mostly too high, most of all in the magnets Fe and FeSn, at 1.7 and 2.6 times the measured."}, "notes": ["BoltzTraP2 interpolated the bands from 3554 irreducible k-points. The sums over the Fermi surface are at 300 K, without spin–orbit coupling. The plasma frequency is Drude's, unscreened. All electrons are taken to have one mean free path λ, which isn't calculated. Correlations that make electrons heavier are left out."], "values": {"plasma_frequency_eV": 2.67, "rms_fermi_velocity_1e5_m_per_s": 4.79, "resistivity_times_mean_free_path_1e-16_ohm_m2": 35.5, "lowest_plasma_frequency_eV": 2.33, "highest_plasma_frequency_eV": 3.08, "resistivity_times_mean_free_path_along_best_axis_1e-16_ohm_m2": 26.6, "resistivity_times_mean_free_path_along_worst_axis_1e-16_ohm_m2": 47.3}, "structure": {"cell": {"a": 19.005, "b": 4.32, "c": 8.717, "beta": 103.19}, "sites": [["Y", "4i", 0.1523, 0, 0.0772], ["Y", "4i", 0.1649, 0, 0.5814], ["Y", "4i", 0.4992, 0, 0.221], ["Bi", "4i", 0.333, 0, 0.6666], ["As", "2a", 0, 0, 0], ["Te", "2c", 0, 0, 0.5], ["Te", "4i", 0.3293, 0, 0.1635]], "relaxed_in": "r²SCAN+rVV10", "starting_structure": "a calculated one from the Alexandria database"}, "ground_state": {"method": "r²SCAN+rVV10", "program": "dft", "energy_above_hull_meV_per_atom": 18, "magnetic_order": "none"}, "notes_on_the_results": {"notes": ["The plasma frequency is 3.08 eV along b, 2.54 at 18° from a and 2.33 at 18° from the normal to the ab plane, with a root mean square of 2.67. On their own k-mesh, these sums have 0.35 states per eV and atom at the Fermi level.", "The resistivity times λ is 26.6 × 10⁻¹⁶ Ω m² along b, 38.9 at 10° from a and 47.3 at 10° from the normal to the ab plane, with a harmonic mean of 35.5."]}, "run_times": {"this_property": ["r²SCAN+rVV10 single point with band energies, 11 runs (12 atoms, 144 k-points): from 15 s (bands at 69 k-points) to 73 s (bands at 1,185 k-points) on 16 vCPUs (AMD EPYC), summing to 8.1 min.", "BoltzTraP2, band interpolation and Boltzmann transport, 4 runs (12 atoms, 5 bands): from 2 s (176 irreducible k-points) to 8 s (1,171 irreducible k-points) on 4 vCPUs (AMD EPYC), summing to 16 s.", "BoltzTraP2, band interpolation and Boltzmann transport (12 atoms, 5 bands, 3,554 irreducible k-points): 39 s on 32 vCPUs (AMD EPYC).", "Together these used 2.5 vCPU-hours."]}}